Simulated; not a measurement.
{"formula": "Ni5IrZn2", "space_group": "P-1", "property": "relaxed structure and formation energy", "method": {"name": "r²SCAN", "program": "dft", "known_error": "On magnetic metals in our tests, it missed measured formation enthalpies by 0.08 eV per atom and volumes by 2% on average. Its competing phases and elements may have used any of our builds. Put on one zero, their energies agreed within 0.13 meV per atom in nine of ten, but about one magnetic run in fifty ended in another state."}, "notes": ["A learned potential took the relaxation's first steps, and DFT finished it. No distortion of lower symmetry was looked for, except any that an order of spins or orbitals brings, so the crystal may be unstable against one.", "The values with spin–orbit coupling rest on a further run, with no atom moved and the spins started along c. All the others leave it out.", "The hull is built from a list of measured and predicted phases of these elements, in the same method. Most of those were relaxed by a learned potential and then loosely by DFT, which in a few left the potential's cell as it was.", "In our tests the cohesive energies of 22 transition metals missed by 0.4 eV per atom on average, and a compound carries its elements' errors in proportion.", "The states at the Fermi level are averaged over about 0.1 eV.", "A label such as Ni1 counts that element's sites, in the structure's order.", "The formation energy is relative to ferromagnetic fcc Ni, fcc Ir and hcp Zn.", "Our list of phases has no other structure of this formula, so none was compared.", "r²SCAN can give a metal moments that are too large, or that the real one lacks, and can choose the wrong order."], "values": {"formation_energy_eV_per_atom": -0.091, "energy_above_hull_meV_per_atom": 41, "cohesive_energy_eV_per_atom": 4.26, "band_gap_eV": 0.0, "states_at_fermi_level_per_eV_per_atom": 0.74, "unenhanced_sommerfeld_coefficient_mJ_per_K2_per_mol_of_atoms": 1.74, "density_g_per_cm3": 11.01, "volume_Å3_per_atom": 11.62, "magnetic_order": "ferromagnetic", "kind_of_order_is_decided_in_this_method": true, "net_moment_μB_per_formula_unit": 2.97, "formation_energy_with_spin_orbit_eV_per_atom": -0.092, "band_gap_with_spin_orbit_eV": 0.0, "states_at_fermi_level_with_spin_orbit_per_eV_per_atom": 0.76, "dimensions_of_bonding": 3, "is_polar": false, "nearest_neighbours_Å": {"Ni–Zn": 2.48, "Ni–Ni": 2.49, "Ni–Ir": 2.5}, "neighbours": {"Ni1 and Ni5": "6 Ni at 2.50 to 2.63 Å, 4 Zn at 2.51 to 2.55 Å and 2 Ir at 2.54 to 2.61 Å [cuboctahedron]", "Ni2": "4 Zn (2 at 2.48 and 2 at 2.52 Å) and 8 Ni at 2.49 to 2.63 Å [cuboctahedron]", "Ni3": "8 Ni at 2.49 to 2.60 Å, 2 Ir at 2.50 and 2.55 Å and 2 Zn at 2.58 Å [cuboctahedron]", "Ni4": "4 Zn at 2.49 to 2.66 Å, 6 Ni at 2.50 to 2.54 Å and 2 Ir at 2.53 and 2.54 Å [cuboctahedron]", "Ir": "8 Ni at 2.50 to 2.61 Å and 4 Zn at 2.56 to 2.60 Å [cuboctahedron]", "Zn1": "10 Ni at 2.48 to 2.66 Å and 2 Ir at 2.57 and 2.60 Å [cuboctahedron]", "Zn2": "8 Ni at 2.51 to 2.58 Å, 2 Zn at 2.52 and 2.62 Å and 2 Ir at 2.56 and 2.58 Å [cuboctahedron]"}, "shortest_distances_of_other_pairs_Å": {"Ir–Ir": 3.48}, "lowest_mixture_of_other_formulas": [{"formula": "NiZn", "space_group": "P4/mmm", "share_of_atoms": 0.5, "formation_energy_eV_per_atom": -0.254, "structure_is_from": "the Materials Project"}, {"formula": "NiIr", "space_group": "I4_1/amd", "share_of_atoms": 0.25, "formation_energy_eV_per_atom": -0.021, "structure_is_from": "Alexandria"}, {"formula": "Ni", "share_of_atoms": 0.25}], "energy_above_that_mixture_meV_per_atom": 41}, "structure": {"cell": {"a": 5.138, "b": 5.154, "c": 7.477, "alpha": 69.91, "beta": 89.95, "gamma": 89.75}, "sites": [["Ni", "2i", 0.0001, 0.1285, 0.2501], ["Ni", "2i", 0.0014, 0.6206, 0.247], ["Ni", "2i", 0.2474, 0.4964, 1.0005], ["Ni", "2i", 0.2478, 0.7482, 0.4972], ["Ni", "2i", 0.4999, 0.3747, 0.7491], ["Ir", "2i", 0.4969, 0.1317, 0.2522], ["Zn", "2i", 0.2374, 0.2605, 0.5032], ["Zn", "2i", 0.245, 0.9976, 0.9982]], "relaxed_in": "r²SCAN", "before_relaxation": {"source": "a calculated one from the Alexandria database", "space_group": "P-1", "cell": {"a": 5.182, "b": 5.189, "c": 7.61, "alpha": 70.08, "beta": 89.89, "gamma": 89.67}, "sites": [["Ni", "2i", 0.0002, 0.1281, 0.2494], ["Ni", "2i", 0.0019, 0.6204, 0.2466], ["Ni", "2i", 0.2491, 0.4974, 0.9994], ["Ni", "2i", 0.2501, 0.7513, 0.4972], ["Ni", "2i", 0.5, 0.373, 0.749], ["Ir", "2i", 0.4962, 0.1341, 0.2519], ["Zn", "2i", 0.2366, 0.2608, 0.5038], ["Zn", "2i", 0.2455, 0.998, 0.9981]]}}, "run_times": {"relaxation_and_ground_state": ["The learned potential PET-OMat, first guess at the structure, which DFT may not use (16 atoms): 18 s on 4 vCPUs (AMD EPYC).", "r²SCAN single point, 51 runs: from 21 s (16 atoms, 240 k-points, light settings) to 5.4 min (32 atoms, 240 k-points, spin-polarised) on 16 vCPUs, summing to 72 min.", "r²SCAN relaxation, 2 runs (spin-polarised, 5 steps): 95 s (16 atoms, 216 k-points) and 2.4 min (32 atoms, 100 k-points) on 16 vCPUs (Intel Xeon).", "r²SCAN single point, 2 runs (16 atoms, 240 k-points, spin-polarised, light settings): 7.4 to 12 min each on 16 vCPUs (Intel Xeon).", "r²SCAN single point with band energies, 2 runs (16 atoms, 480 k-points, bands at 297 k-points, spin-polarised): 2.5 to 3.1 min each on 16 vCPUs (Intel Xeon).", "r²SCAN single point with density of states (16 atoms, 96 k-points, 768-point k-mesh for the density of states, spin-polarised): 98 s on 16 vCPUs (Intel Xeon).", "r²SCAN+SOC single point with density of states (16 atoms, 96 k-points, 768-point k-mesh for the density of states): 7.2 min on 16 vCPUs (Intel Xeon).", "Together these used 29 vCPU-hours."]}}